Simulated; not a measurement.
{"formula": "Sn2TeSe6", "space_group": "C2/m", "property": "point defect", "of": {"defect": "Sb on Sn's site"}, "method": {"name": "HSE06 supercell at one k-point, with the atoms held where r²SCAN+rVV10 left them after a search in PBEsol, and corrected for its size", "program": "VASP 6.6.1, with our DFT code for the band gap and the permittivities, our DFT code for the step to the valence-band top, and pydefect 0.10.1 for the correction", "known_error": "Twenty donors' levels were 0.13 eV from measured ones on average, but the eight deeper than 0.1 eV were 0.3 off and the worst 1.2. Any check of this hybrid's levels against measurement, here or in the notes, used r²SCAN's step from the supercell's highest filled level to the valence-band top. None was repeated with the hybrid's own step, which is used here. That step is calculated in our DFT code, and is taken to be the same in VASP."}, "notes": ["Charges from +1 to −1 were calculated, in a supercell of 54 atoms whose images lie 11.6 Å apart. There, at one mean-value k-point, away from Γ, VASP relaxed ten defect structures with PBEsol, and then, with r²SCAN+rVV10, the best at each charge that the defect held. A relaxation stops, often at its first step in the second functional, once it is predicted to gain under 4 meV more in the first or 8 meV in the second, and that gain is counted. One that runs out of steps may have up to 50 meV left. The size correction (after Kumagai and Oba) uses a static permittivity of 9 to 66 by axis.", "Only the nearest neighbours are listed, so longer bonds may be left out."], "caution": "Some of these results are doubtful; see the notes after them.", "values": {"host_band_gap_eV": 0.59, "stable_charges": [1, 0, -1], "transition_levels": [{"charges": "+1/0", "above_valence_band_eV": 0.25, "below_conduction_band_eV": 0.34}, {"charges": "0/-1", "above_valence_band_eV": 0.4, "below_conduction_band_eV": 0.2}]}, "structure": {"cell": {"a": 16.674, "b": 3.864, "c": 7.734, "beta": 103.06}, "sites": [["Sn", "4i", 0.3327, 0, 0.6649], ["Te", "2a", 0, 0, 0], ["Se", "4i", 0.1725, 0, 0.0898], ["Se", "4i", 0.166, 0, 0.5824], ["Se", "4i", 0.5002, 0, 0.7376]], "relaxed_in": "r²SCAN+rVV10", "starting_structure": "a calculated one from the Alexandria database"}, "ground_state": {"method": "r²SCAN+rVV10", "program": "our DFT code", "energy_above_hull_meV_per_atom": 8, "magnetic_order": "none"}, "notes_on_the_results": {"notes": ["VASP then ran HSE06 on three of the defect's structures and on the perfect cell, with the atoms held. Those are the states that were stable in r²SCAN or might become so, and the hybrid hasn't tested any other charge. The valence-band top is the perfect cell's highest level, moved by HSE06's own step from its k-point to the true top, and the gap of 0.6 eV is HSE06's by our DFT code. These values leave out spin–orbit coupling, which hardly changes the ground state's gap. The step from the perfect cell's highest filled level to the valence-band top is 0.41 eV, by two HSE06 runs in our DFT code on r²SCAN+rVV10's structures: the perfect supercell at its one k-point, and the crystal's own cell on a k-mesh. Having only one k-point shifts that level, usually downwards through the exact exchange, and counting the step from it cancels that error.", "As the Fermi level rises through the gap, the defect's charge goes from +1 to 0, then −1. (+1/0) lies 0.25 eV above the valence-band top and 0.34 eV below the conduction-band bottom. (0/−1) lies 0.40 eV above the valence-band top and 0.20 eV below the conduction-band bottom.", "Counting from the valence-band top, the study from r²SCAN+rVV10's energies, in the same gap, has (+1/0) at 0.17 eV; (0/−1) at 0.30 eV.", "At a charge of +1, it has 6 Se at 2.72 Å, where Sn had 6 Se at 2.72 Å. At a charge of 0, with one unpaired electron and 83% of the atoms' spin on one Sb and six Se, it has 6 Se at 2.76 to 2.79 Å, where Sn had 6 Se at 2.72 Å. At a charge of −1, it has 6 Se at 2.81 to 2.89 Å, where Sn had 6 Se at 2.72 Å.", "Not every starting structure settled in the search for a distortion that traps an electron at a charge of +1, so a lower state at a charge of 0 may have been missed.", "The charge 0 is stable by only 0.08 eV, which is within this method's error, so it may not be stable at all.", "The remaining notes are on the crystal's structure and ground state.", "In r²SCAN+rVV10, a gap as narrow as this crystal's is often half the real one, or less."]}, "run_times": {"this_property": ["Our DFT code, r²SCAN single point, 2 runs (9 atoms): 8 s (36 k-points) and 15 s (160 k-points) on 4 vCPUs (AMD EPYC).", "Our DFT code, r²SCAN single point with band energies (9 atoms, 96 k-points, bands at 170 k-points): 19 s on 16 vCPUs (AMD EPYC).", "Our DFT code, r²SCAN single point with band energies (9 atoms, 96 k-points, bands at 53 k-points): 19 s on 4 vCPUs (AMD EPYC).", "Our DFT code, HSE06 single point with band energies (9 atoms, 80 k-points, bands at 6 k-points): 4.0 min on 16 vCPUs (Intel Xeon).", "Our DFT code, r²SCAN single point with band energies (9 atoms, 96 k-points, bands at 4 k-points): 20 s on 4 vCPUs (Intel Xeon).", "Our DFT code, r²SCAN DFPT Γ-point phonons, permittivity and Born charges with their ground state (9 atoms, 96 k-points, 288-point k-mesh for the density and further k-points of its own for the field's response): 4.3 min on 16 vCPUs (Intel Xeon).", "pydefect, finite-size charge corrections, 12 runs: 2 to 3 s each on 4 vCPUs, summing to 25 s.", "Our DFT code, HSE06 single point of the perfect supercell for the step to the valence-band top (54 atoms, 1 k-point): 12 s on 16 vCPUs (Intel Xeon).", "Our DFT code, HSE06 single point with band edges for the step to the valence-band top (9 atoms, 84 k-points): 11 s on 16 vCPUs (Intel Xeon).", "Its runs, timed or not, include those on the perfect crystal, and the semilocal search for the defect's structures."]}}